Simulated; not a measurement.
{"material": "amorphous Zr₉₃Ta₇ oxide", "family": "optical oxide films and glasses", "design": {"base": "Zr", "second": "Ta", "second_percent": 7, "third": null, "third_percent": 0, "fourth": null, "fourth_percent": 0}, "nominal_atomic_percent": {"O": 67.05, "Ta": 2.31, "Zr": 30.64}, "method": "One cell of this glass, which learned potentials quenched from the melt and DFT then relaxed. One cell's values scatter about the glass's. Springs kept the hot anions from pairing. So fast a quench leaves more disorder than a real glass has, and the composition may really crystallise or unmix. VASP then calculated the cells in r²SCAN+rVV10 at one k-point, without spin. A cell counts as relaxed if no force is over 0.15 eV/Å. A learned potential proposes how the ions follow a strain or a field, and directions in which it slides are pinned. That can leave one cell's modulus a fifth too high. The moduli are Voigt's averages, an upper bound. Neighbours are counted within 1.32 times the cation's usual distance to its three nearest anions, and their means are over the cations. The mean bond length averages each kind of bond's median. The formation energy is from the elements' crystals and molecules, whose runs had their own cutoff and k-meshes, with no correction. The electrons' responses are plain r²SCAN's. The spectrum is of independent electrons on a finer mesh, with the empty bands raised by HSE06's shift. Tauc's line is fitted where α is 30,000 to 200,000 per cm, and no gap is given where it ends well below the cells' lowest transitions. The index is at 633 nm, from ε∞ in a finite field, with that spectrum's dispersion.", "check_against_measurements": {"summary": "Against measurements on dense films and bulk glasses of oxides and oxynitrides, this method's mean error, and its root-mean-square error in a change, were: density 1% low and 5% (45 cases); Young's modulus 18% low and 21% (29 cases); index 1% high and 3% (34 cases); dielectric constant κ 3% low and 37% (76 cases); Tauc gap 13% low and 23% (31 cases, and 1 with no value). Over amorphous materials of all sorts, they were 1% high and 2% for 50 bond lengths, and 1% high and 13% for 53 coordination numbers. No formation energy or thermal conductivity was compared.", "properties": {"density": {"bar": "met", "least_change_taken_as_resolved": "12%"}, "Young's modulus": {"bar": "missed, with an error in a change of 21% (23% among films), against a bar of 11% and 64% for predicting no change", "least_change_taken_as_resolved": "26%"}, "refractive index": {"bar": "missed, with an error in a change of 4.1% among films, against a bar of 3.5% and 19% for predicting no change", "least_change_taken_as_resolved": "7%"}, "dielectric constant κ": {"bar": "missed, with an error in a change of 37% (45% among films), against a bar of 15% and 90% for predicting no change", "least_change_taken_as_resolved": "57%"}, "Tauc gap": {"bar": "missed, with an error in a change of 23%, against a bar of 9% and 39% for predicting no change", "least_change_taken_as_resolved": "26%"}, "mean bond length": {"bar": "missed, with an error in a change of 2.7% among films, against a bar of 2% and 22% for predicting no change", "least_change_taken_as_resolved": "4%"}, "mean coordination number": {"bar": "missed, with an error in a change of 13% (15% among films), against a bar of 10% and 69% for predicting no change", "least_change_taken_as_resolved": "17%"}}}, "known_limit": "In the comparison with measurements, five of nine films with much La or Zr had a calculated κ of 1.6 to 1.8 times the measured one, though two of LaLuO₃ had a third too little. So a rise in κ that comes from adding either may not be real.", "atoms_in_the_cell": {"O": 67, "Ta": 2, "Zr": 31}, "density_g_per_cm3": 5.665, "youngs_modulus_gpa": 129.711, "mean_coordination": 6.606, "mean_bond_length_angstrom": 2.128, "formation_energy_ev_per_atom": -3.619, "static_dielectric_constant": 21.902, "refractive_index": 2.185, "tauc_gap_ev": 5.188, "bulk_modulus_gpa": 96.567, "shear_modulus_gpa": 50.822, "electronic_dielectric_constant": 4.61, "hse06_gap_between_levels_at_gamma_ev": 4.991, "failures": [], "structure_from_the_learned_potential": {"cubic_cell_side_angstrom": 10.762, "positions_angstrom": {"O": [[3.074, 9.75, 1.832], [0.292, 0.273, 7.41], [8.482, 10.493, 9.529], [5.12, 4.752, 4.008], [8.724, 0.089, 4.792], [7.817, 3.104, 1.207], [6.413, 2.229, 3.718], [1.293, 5.891, 7.908], [8.736, 6.936, 5.836], [9.223, 2.43, 3.607], [7.541, 5.162, 2.882], [10.549, 0.96, 9.916], [8.486, 2.972, 9.326], [0.534, 7.387, 4.857], [10.476, 8.417, 7.214], [10.339, 6.348, 2.294], [3.196, 6.356, 5.84], [9.31, 2.63, 6.356], [4.461, 1.4, 2.327], [2.318, 1.468, 10.643], [7.057, 3.824, 6.034], [5.827, 6.904, 1.685], [0.706, 3.528, 8.71], [6.773, 0.981, 10.602], [6.388, 7.109, 4.481], [2.443, 9.242, 6.46], [2.857, 6.459, 2.812], [3.886, 5.203, 8.314], [8.747, 0.716, 1.58], [3.541, 0.754, 4.801], [5.059, 8.434, 7.055], [10.32, 3.164, 0.616], [4.028, 3.221, 6.016], [8.601, 5.501, 0.476], [8.728, 8.487, 3.438], [0.389, 9.94, 4.495], [5.331, 10.632, 8.145], [5.727, 2.868, 8.653], [3.073, 7.602, 8.477], [4.531, 8.348, 3.223], [5.982, 9.821, 4.628], [6.092, 10.138, 1.898], [2.436, 4.29, 0.041], [6.229, 5.164, 9.68], [7.962, 9.212, 6.794], [8.933, 5.329, 8.253], [1.453, 2.463, 6.566], [5.32, 3.525, 0.937], [4.722, 8.902, 10.237], [1.72, 9.962, 9.329], [0.855, 0.931, 1.896], [10.616, 9.319, 0.493], [2.097, 7.829, 0.338], [0.231, 6.038, 10.483], [1.32, 4.766, 5.347], [2.888, 3.353, 2.848], [0.527, 3.98, 2.86], [6.88, 8.035, 9.072], [9.493, 7.9, 9.442], [2.965, 0.649, 7.536], [6.357, 1.061, 6.322], [0.749, 1.582, 4.339], [7.831, 8.4, 0.925], [4.152, 6.216, 10.583], [6.613, 6.086, 7.309], [3.208, 2.851, 8.545], [9.483, 4.84, 4.419]], "Ta": [[8.788, 1.482, 10.581], [6.246, 9.828, 6.491]], "Zr": [[5.178, 6.885, 8.674], [1.402, 1.636, 8.674], [6.728, 9.607, 10.467], [9.707, 7.487, 0.711], [4.347, 10.424, 3.304], [2.141, 6.24, 9.833], [10.085, 0.566, 3.243], [1.655, 2.862, 1.376], [7.231, 4.154, 8.047], [3.527, 9.556, 8.29], [6.819, 8.395, 2.868], [4.656, 1.815, 7.356], [7.865, 1.914, 5.196], [6.642, 5.135, 1.019], [1.053, 5.902, 3.584], [3.869, 7.797, 1.251], [9.324, 4.275, 2.289], [8.407, 7.263, 7.83], [10.05, 4.435, 9.718], [4.324, 3.954, 9.931], [1.569, 7.436, 6.598], [2.436, 4.29, 7.044], [4.392, 6.532, 4.278], [10.346, 9.735, 8.947], [1.607, 0.386, 5.779], [10.721, 3.252, 5.118], [4.361, 2.875, 3.988], [9.582, 8.805, 5.217], [6.374, 1.718, 1.7], [7.586, 5.507, 4.932], [1.616, 10.338, 0.607]]}}, "structure_relaxed_by_dft": {"cubic_cell_side_angstrom": 10.77, "positions_angstrom": {"O": [[3.09, 9.754, 1.826], [0.298, 0.27, 7.414], [8.492, 10.5, 9.536], [5.141, 4.756, 4.017], [8.74, 0.086, 4.798], [7.803, 3.123, 1.239], [6.394, 2.203, 3.717], [1.302, 5.887, 7.912], [8.735, 6.952, 5.835], [9.222, 2.431, 3.616], [7.55, 5.197, 2.89], [10.56, 0.952, 9.934], [8.48, 2.977, 9.358], [0.54, 7.387, 4.854], [10.487, 8.406, 7.217], [10.355, 6.346, 2.293], [3.204, 6.358, 5.835], [9.32, 2.612, 6.366], [4.431, 1.419, 2.321], [2.318, 1.464, 10.653], [7.077, 3.819, 6.031], [5.822, 6.902, 1.697], [0.692, 3.52, 8.734], [6.784, 0.982, 10.604], [6.392, 7.128, 4.486], [2.44, 9.252, 6.475], [2.866, 6.475, 2.805], [3.898, 5.204, 8.304], [8.77, 0.725, 1.577], [3.554, 0.763, 4.814], [5.068, 8.441, 7.069], [10.319, 3.17, 0.634], [4.034, 3.228, 6.024], [8.611, 5.502, 0.475], [8.74, 8.5, 3.433], [0.399, 9.944, 4.497], [5.335, 10.636, 8.156], [5.731, 2.874, 8.658], [3.066, 7.601, 8.476], [4.54, 8.364, 3.226], [5.996, 9.831, 4.624], [6.092, 10.167, 1.899], [2.433, 4.286, 0.042], [6.233, 5.173, 9.686], [7.976, 9.218, 6.805], [8.937, 5.329, 8.268], [1.454, 2.46, 6.571], [5.319, 3.53, 0.929], [4.722, 8.905, 10.233], [1.713, 9.967, 9.333], [0.867, 0.936, 1.903], [10.623, 9.323, 0.527], [2.1, 7.837, 0.324], [0.23, 6.049, 10.484], [1.317, 4.771, 5.357], [2.886, 3.399, 2.857], [0.522, 3.973, 2.883], [6.893, 8.035, 9.072], [9.51, 7.91, 9.447], [2.969, 0.65, 7.55], [6.371, 1.051, 6.334], [0.749, 1.58, 4.342], [7.822, 8.412, 0.914], [4.151, 6.21, 10.583], [6.622, 6.076, 7.307], [3.212, 2.849, 8.55], [9.487, 4.841, 4.441]], "Ta": [[8.792, 1.474, 10.588], [6.261, 9.834, 6.489]], "Zr": [[5.179, 6.89, 8.664], [1.403, 1.641, 8.686], [6.718, 9.611, 10.456], [9.712, 7.498, 0.711], [4.358, 10.437, 3.296], [2.143, 6.241, 9.84], [10.096, 0.562, 3.244], [1.649, 2.865, 1.385], [7.237, 4.148, 8.051], [3.527, 9.56, 8.304], [6.827, 8.412, 2.864], [4.659, 1.81, 7.362], [7.869, 1.913, 5.189], [6.656, 5.138, 1.016], [1.06, 5.9, 3.581], [3.861, 7.789, 1.261], [9.321, 4.277, 2.306], [8.423, 7.264, 7.839], [10.052, 4.442, 9.74], [4.325, 3.968, 9.93], [1.573, 7.436, 6.607], [2.442, 4.289, 7.038], [4.406, 6.542, 4.273], [10.357, 9.753, 8.942], [1.621, 0.391, 5.782], [10.727, 3.25, 5.127], [4.36, 2.888, 3.987], [9.602, 8.808, 5.217], [6.343, 1.735, 1.677], [7.59, 5.517, 4.937], [1.619, 10.342, 0.608]]}}, "run_times": ["melt and quench on the learned potential PET-MAD-S 1.6 (with VASP's single points, to correct its pressure), 6 runs (97 to 101 atoms): 5,037 to 8,434 s each on 4 vCPUs (AMD EPYC).", "r²SCAN+rVV10 relaxation in VASP, 6 runs (97 to 101 atoms): 297 to 1,126 s each on 16 vCPUs (AMD EPYC, Intel Xeon).", "r²SCAN response to a field in VASP, 4 runs (97 to 100 atoms): 1,077 to 2,203 s each on 16 vCPUs (AMD EPYC, Intel Xeon).", "r²SCAN+rVV10 force constants in VASP, 4 runs (97 to 100 atoms): 565 to 849 s each on 16 vCPUs (AMD EPYC).", "r²SCAN+rVV10 elastic constants in VASP, 6 runs (97 to 101 atoms): 706 to 1,399 s each on 16 vCPUs (AMD EPYC, Intel Xeon).", "HSE06 levels in VASP, 4 runs (97 to 100 atoms): 235 to 419 s each on 16 vCPUs (AMD EPYC).", "r²SCAN optical spectrum in VASP, 4 runs (97 to 100 atoms): 890 to 1,074 s each on 16 vCPUs (AMD EPYC, Intel Xeon)."]}